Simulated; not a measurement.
{"formula": "P", "space_group": "Cmce", "property": "plasma frequency and Fermi velocity", "method": {"name": "r²SCAN+rVV10", "program": "The DFT code and BoltzTraP2 26.3.1", "known_error": "In our tests on 28 metals, its plasma frequencies missed the measured ones by 13% in the median and were mostly too high, most of all in the magnets Fe and FeSn, at 1.7 and 2.6 times the measured."}, "caution": "Some of these results are doubtful; see the notes after them.", "structure": {"cell": {"a": 3.302, "b": 10.695, "c": 4.467}, "sites": [["P", "8f", 0, 0.0991, 0.0851]], "relaxed_in": "r²SCAN+rVV10", "starting_structure": "a measured one from the Crystallography Open Database"}, "values": {"plasma_frequency_eV": null, "rms_fermi_velocity_1e5_m_per_s": null, "resistivity_times_mean_free_path_1e-16_ohm_m2": null}, "measured": ["The measured band gap is 0.287 eV, at 2 K, by photoluminescence, on a single crystal, taken here to be of the form with space group Cmce (Carré et al., arXiv:2010.15449, 2020).", "A measured gap includes the effects of vibrations and of spin–orbit coupling, which usually narrow it, and an optical one is lower again by the exciton's binding. Where the gap is indirect, a value that isn't said to be direct or indirect may be the lowest direct gap."], "ground_state": {"method": "r²SCAN+rVV10", "program": "dft", "energy_above_hull_meV_per_atom": 0, "magnetic_order": "none"}, "notes_on_the_results": {"notes": ["A gap has been measured in this crystal, though the bands that are used here have none. So it may really be no metal, and the results hold only for the calculated state.", "BoltzTraP2 interpolated the bands from 2882 irreducible k-points. The sums over the Fermi surface are at 300 K, without spin–orbit coupling. The plasma frequency is Drude's, unscreened. All electrons are taken to have one mean free path λ, which isn't calculated. Correlations that make electrons heavier are left out. The figures below failed a check, so they are only a guide, and aren't given as values.", "The plasma frequency is 0.31 eV along c, 0.16 along b and 0.09 along a, with a root mean square of 0.21. The root-mean-square velocity is 3.40 × 10⁵ m/s.", "The resistivity times λ is 2100 × 10⁻¹⁶ Ω m² along c, 5800 along b and 16000 along a, with a harmonic mean of 4200. A product of over 999 isn't given as a value, since it is only rough, and the k-mesh's noise can make it far too low.", "With under 0.02 states per eV and atom at the Fermi level the sums are unsure, since the k-meshes may miss or misjudge such small pockets of carriers. The valence and conduction bands overlap by next to nothing, if at all, so the number of carriers depends strongly on the temperature.", "These figures aren't settled: between the two densest k-meshes that were used, the lowest, the middle and the highest plasma frequency differ by 0.01, 0.01 and 0.02 eV, and their root mean square by 7%.", "A plasma frequency under 0.2 eV may be mostly the k-mesh's noise.", "These figures fail our check of the slopes at some points, where the interpolated ones are about 16% too shallow.", "The remaining notes are on the crystal's structure and ground state.", "The ground state's bands, in r²SCAN+rVV10, touch or overlap only slightly, and that functional can close a real gap."]}, "run_times": {"this_property": ["r²SCAN+rVV10 single point with band energies, 4 runs (4 atoms, 576 k-points): from 6 s (bands at 168 k-points) to 11 s (bands at 320 k-points) on 4 vCPUs (AMD EPYC), summing to 35 s.", "r²SCAN+rVV10 single point with band energies, 3 runs (4 atoms, 576 k-points): from 3 s (bands at 428 k-points) to 9 s (bands at 2,882 k-points) on 16 vCPUs, summing to 21 s.", "BoltzTraP2, band interpolation and Boltzmann transport, 4 runs (4 atoms, 2 bands): from 3 s (168 irreducible k-points) to 43 s (2,882 irreducible k-points) on 4 vCPUs (Intel Xeon), summing to 54 s.", "Together these used 12 vCPU-minutes."]}}